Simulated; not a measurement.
{"material": "amorphous Ge₃₅Sn₁₂S₅₃", "nominal_atomic_percent": {"Ge": 35.0, "S": 53.0, "Sn": 12.0}, "how_its_cells_were_made": "A learned potential (a NEP) cooled 6 melts of about 100 atoms (starting temperature 1200 K) at 0.7 K/ps, under 0.3 GPa, and another, PET-MAD, annealed them. VASP, in r²SCAN+rVV10 without spin, then relaxed each glass's atoms and volume at 0 K. The melts were cooled under a load, which was chosen to bring six trial glasses near their measured densities. So fast a quench leaves more disorder than a real glass has, and the composition may really crystallise or unmix.", "cell": "Number 3 of 6. One cell's values scatter about the glass's.", "atoms_in_the_cell": {"Ge": 35, "S": 53, "Sn": 12}, "structure": {"method": "A learned potential's quench, last relaxed in r²SCAN+rVV10 by our DFT code.", "cubic_cell_side_angstrom": 13.483, "positions_angstrom": {"Ge": [[4.27, 3.09, 1.85], [6.46, 1.11, 10.3], [6.58, 8.79, 1.93], [2.63, 3.93, 8.41], [9.33, 13.02, 2.94], [10.42, 0.17, 5.94], [7.37, 5.59, 4.22], [5.81, 6.12, 11.27], [6.87, 6.86, 7.42], [12.19, 8.78, 10.13], [0.37, 11.51, 3.86], [5.55, 6.74, 2.91], [11.76, 12.19, 2.45], [0.13, 7.02, 6.27], [11.76, 2.67, 3.87], [0.35, 5.31, 3.71], [13.02, 2.89, 12.87], [0.0, 2.73, 6.49], [1.89, 10.41, 12.32], [6.06, 10.16, 6.08], [6.19, 13.28, 7.55], [5.82, 1.85, 4.97], [10.54, 1.49, 9.7], [12.95, 8.73, 1.5], [4.73, 3.48, 11.59], [3.26, 7.1, 3.89], [7.1, 3.77, 5.94], [5.24, 5.21, 0.98], [10.57, 0.57, 13.15], [5.4, 8.69, 11.86], [13.25, 12.59, 9.34], [12.5, 4.46, 10.02], [3.36, 6.69, 6.77], [11.6, 10.23, 7.13], [2.64, 0.74, 10.35]], "S": [[3.72, 1.03, 5.08], [7.99, 7.3, 9.24], [8.91, 2.99, 6.91], [7.84, 13.03, 8.98], [4.54, 13.1, 10.75], [11.85, 6.81, 1.48], [5.35, 1.7, 8.27], [12.71, 2.26, 10.36], [13.1, 5.3, 12.02], [6.9, 10.32, 11.17], [3.39, 9.28, 10.81], [10.55, 8.35, 11.72], [4.58, 1.96, 13.36], [2.03, 11.71, 2.14], [8.69, 0.0, 0.73], [0.23, 9.11, 3.59], [0.36, 5.05, 8.35], [11.61, 8.05, 6.58], [1.78, 0.23, 8.39], [9.18, 5.3, 2.95], [10.59, 10.4, 9.16], [2.53, 3.01, 10.63], [7.05, 5.08, 13.09], [4.94, 9.63, 0.56], [8.14, 7.2, 5.63], [12.45, 0.05, 0.72], [6.98, 13.38, 5.39], [3.83, 5.52, 12.68], [7.51, 10.5, 3.01], [8.28, 8.14, 0.61], [5.92, 4.85, 7.5], [10.59, 2.82, 12.95], [1.4, 0.14, 12.05], [11.57, 0.46, 7.95], [4.79, 11.56, 7.68], [0.1, 11.07, 7.54], [10.36, 13.18, 11.12], [10.5, 5.28, 9.66], [5.09, 8.28, 7.34], [1.78, 8.37, 7.33], [1.31, 8.45, 0.22], [4.28, 10.48, 4.55], [10.43, 11.27, 5.6], [2.28, 5.76, 2.36], [11.33, 10.24, 1.23], [3.59, 5.95, 9.25], [13.03, 3.5, 2.23], [9.71, 1.95, 3.37], [1.69, 3.75, 4.98], [13.37, 10.53, 11.26], [11.76, 4.09, 5.56], [12.71, 0.87, 4.82], [6.24, 2.19, 2.79]], "Sn": [[8.51, 3.1, 1.31], [2.71, 12.22, 6.07], [10.51, 5.96, 12.54], [7.95, 9.9, 8.8], [1.96, 1.94, 3.19], [1.61, 7.46, 9.87], [8.56, 3.5, 9.39], [9.12, 10.28, 12.8], [5.55, 12.21, 3.11], [9.91, 7.91, 2.8], [3.51, 12.78, 13.25], [2.7, 9.3, 2.34]]}}, "density": {"method": "The volume that VASP's r²SCAN+rVV10 gave after the learned potential's quench.", "known_error": "It was about 4% under the measured density in 32 chalcogenide glasses and films.", "g_per_cm3": 3.84}, "thermal_conductivity": {"method": "Calculated by the harmonic theory of Allen and Feldman, in r²SCAN+rVV10 without spin, by our plane-wave PAW DFT code. That relaxed the cell's atoms again at its volume, to 0.003 eV/Å, and found its force constants by perturbation theory, at 300 eV and Γ. They were interpolated to 4×4×4 wavevectors, with the long-ranged forces of the Born charges. A mode's diffusivity sums its couplings to the others by the heat flux, and we gave that sum's delta function a Gaussian's standard deviation of 0.53 meV, which is four spacings of the lower half of the modes. The modes have Bose–Einstein statistics, and the structure is frozen at every temperature. Anharmonicity, the long free paths of sound waves, any electrons' heat and a film's interfaces are left out.", "known_error": "It usually reads low, and it failed its check on changes. For about 35 chalcogenide glasses and films at room temperature, it gave a median of about 0.75 of the measured value, and 0.6 to 1.15 for eight in ten. Most bulk selenides read about 0.7, as did Ge₂Sb₂Te₅, the best-measured film, while one laboratory's films and two Te-rich glasses mostly read high. It followed the changes among bulk Ge–Ga–Se glasses, but among like tellurides it did worse than assuming none. Other temperatures are unchecked, and many such glasses soften or crystallise below 600 K.", "at_300_k_w_per_m_k": 0.237, "along_x_y_and_z_at_300_k_w_per_m_k": [0.228, 0.254, 0.23], "by_temperature_w_per_m_k": {"100 K": 0.192, "150 K": 0.215, "200 K": 0.227, "250 K": 0.233, "300 K": 0.237, "400 K": 0.241, "500 K": 0.243, "600 K": 0.245}}, "dielectric_response": {"method": "Perturbation theory in r²SCAN+rVV10 by our DFT code, on one shifted k-point, with the ions' part from the harmonic modes at Γ. One soft mode can dominate that part in a cell.", "known_error": "These weren't checked against measurements, and defect levels in a quenched cell's gap can inflate them. In 99 chalcogenide cells the electronic constant was a median 6% above that of a method in VASP, and the static one 9%.", "electronic_dielectric_constant": 9.24, "static_dielectric_constant": 23.6, "mean_born_charges_e": {"Ge": 2.34, "S": -2.27, "Sn": 3.21}}, "run_times": ["r²SCAN+rVV10 relaxation, perturbation theory with a field and Allen–Feldman sums in our DFT code (100 atoms): 568 s on 16 vCPUs (AMD EPYC)."]}